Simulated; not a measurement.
{"formula": "BaNiZn", "space_group": "P4/nmm", "property": "magnetic ground state among collinear orders", "method": {"name": "r²SCAN+rVV10", "program": "dft", "known_error": "On metals of V to Ni other than oxides and halides in our tests, it told rightly whether a magnet has a net moment or is an antiferromagnet in 82 of 96, made strong magnets' net moments 14% too large on average, and gave moments to 13 of 22 that have no magnetic order. Its competing phases and elements may have used any of our builds. Put on one zero, their energies agreed within 0.13 meV per atom in nine of ten, but about one magnetic run in fifty ended in another state."}, "notes": ["The moments are spins alone, and a site's is that within a sphere whose radius is about 0.4 of its atom's shortest bond.", "Plain r²SCAN's moments in the antiferromagnetic metals that we tested were about right where the measured ones are large, but 1 to 2 μB too high where those are about 2 μB or less. Plain r²SCAN also gives moments, small or large, to many metals that have no magnetic order."], "caution": "Some of these results are doubtful; see the notes after them.", "values": {"magnetic_order": "antiferromagnetic", "kind_of_order_is_decided_in_this_method": false, "net_moment_μB_per_formula_unit": 0.0, "site_moments_μB": {"Ni": [0.35, -0.35]}, "list_of_orders": [{"order": "parallel spins", "energy_meV_per_magnetic_atom": 0}, {"order": "parallel spins (0.1 μB on Ni)", "energy_meV_per_magnetic_atom": 1.0}, {"order": "the ground state's order (spins opposed in all of the Ni–Ni pairs at 8.04 Å)", "energy_meV_per_magnetic_atom": 1.2}, {"order": "no moments", "energy_meV_per_magnetic_atom": 5.0}]}, "structure": {"origin_choice": 2, "cell": {"a": 4.415, "c": 8.036}, "sites": [["Ba", "2c", 0.25, 0.25, 0.2913], ["Ni", "2a", 0.75, 0.25, 0], ["Zn", "2c", 0.25, 0.25, 0.8742]], "relaxed_in": "r²SCAN+rVV10", "starting_structure": "a calculated one from the Alexandria database"}, "ground_state": {"method": "r²SCAN+rVV10", "program": "dft", "energy_above_hull_meV_per_atom": 99}, "notes_on_the_results": {"notes": ["By their coarse meshes of k-points, the list's energies can be several meV off.", "The magnetic order is undecided, since the lowest states are too close to rank with confidence. One of them has a net moment of 0.3 μB per formula unit, and the values are for another. Spins are parallel out to 6.98 Å, and opposed in all of the Ni–Ni pairs at 8.04 Å and in all at 8.62 Å. The spins form alternating (001) layers, 8.0 Å apart. DFT often gives a metal weak moments that the real one lacks, so this one's may not be real.", "This is the lowest state found from nine collinear starts. The list's distances and energies, per Ni, are from rougher runs with fewer k-points, on the structure relaxed from parallel spins. With the full k-points, and relaxed only where that promised a gain, this state lies 0.7 meV per Ni below parallel spins. Relaxing this order promised next to no gain, so its structure is the one to which the parallel start relaxed."]}}